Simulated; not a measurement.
{"formula": "Sr2MgMoO6", "space_group": "I4/m", "property": "point defect", "of": {"defect": "Mg on Mo's site"}, "method": {"name": "r²SCAN supercell at one k-point, searched from several starting structures in PBEsol, corrected for its size, and set against HSE06's band edges", "program": "VASP 6.6.1, with our DFT code for the band edges and the permittivity, and pydefect 0.10.1 for the correction", "known_error": "This sort of defect wasn't checked systematically, but donors' levels deeper than 0.1 eV were 0.4 eV from measured ones on average, and anion vacancies' 0.6 eV; formation energies were 0.5 eV off for Schottky and Frenkel pairs, nearly all in halides, and a like calculation of neutral oxygen vacancies was 0.8 eV off."}, "notes": ["Charges from +4 to −4 were calculated, in a supercell of 60 atoms whose images lie 9.6 Å apart. There, at one mean-value k-point, away from Γ, VASP relaxed 41 defect structures with PBEsol, and then, with r²SCAN, the best at each charge that the defect held. A relaxation stops, often at its first step in the second functional, once it is predicted to gain under 4 meV more in the first or 8 meV in the second, and that gain is counted. One that runs out of steps may have up to 50 meV left. The size correction (after Kumagai and Oba) uses a static permittivity of 21 to 25 by axis.", "The remaining notes are on the crystal's structure and ground state.", "A measured crystal that otherwise matches it is reported with a distortion to a lower symmetry, which the calculated one lacks.", "The gap in r²SCAN is typically 20 to 30% too narrow, by our tests."], "caution": "Some of these results are doubtful; see the notes after them.", "values": {"host_band_gap_eV": 3.54, "stable_charges": [-1, -2, -3, -4], "further_charges_may_be_stable": true, "transition_levels": [{"charges": "-1/-2", "above_valence_band_eV": 1.6, "below_conduction_band_eV": 1.94}, {"charges": "-2/-3", "above_valence_band_eV": 1.75, "below_conduction_band_eV": 1.8}, {"charges": "-3/-4", "above_valence_band_eV": 2.15, "below_conduction_band_eV": 1.4}], "formation_energy_with_fermi_level_at_valence_band_top_eV": {"-1": 6.46, "-2": 8.07, "-3": 9.81, "-4": 11.96}, "formation_energy_with_fermi_level_in_mid_gap_eV": 4.5, "growth_for_these_energies": {"favours_the_defect": "most", "chemical_potentials_from_elements_at_0_K_eV": {"Mg": -4.85, "Mo": -7.83}, "in_equilibrium_with": ["O₂ gas at 1000 K and 1 bar", "solid MgO from the Materials Project", "solid SrO from the Materials Project"]}, "opposite_growth": {"chemical_potentials_from_elements_at_0_K_eV": {"Mg": -2.62, "Mo": 0.0}, "in_equilibrium_with": ["solid SrMoO₃ from the Materials Project"], "adds_to_formation_energy_eV": 5.61}, "unpaired_electrons": {"-1": 1, "-2": 2, "-3": 1, "-4": 0}, "capture_of_a_carrier": {"charge_before": -2, "captures": "electron", "zero_phonon_line_eV": 1.8, "relaxation_energy_eV": 0.56, "mean_phonon_energy_meV": 49, "huang_rhys_factor": 11.4, "classical_barrier_to_nonradiative_capture_eV": 0.69, "emission_peak_if_radiative_eV": 1.24, "emission_width_at_300_K_eV": 0.45}}, "structure": {"cell": {"a": 5.559, "c": 7.96}, "sites": [["Sr", "4d", 0, 0.5, 0.25], ["Mg", "2a", 0, 0, 0], ["Mo", "2b", 0, 0, 0.5], ["O", "4e", 0, 0, 0.259], ["O", "8h", 0.2239, 0.2946, 0]], "relaxed_in": "r²SCAN", "starting_structure": "a calculated one from the Materials Project"}, "ground_state": {"method": "r²SCAN", "program": "our DFT code", "energy_above_hull_meV_per_atom": 0, "magnetic_order": "none"}, "notes_on_the_results": {"notes": ["Aligned by the mean electrostatic potential, HSE06's valence-band top lies 0.73 eV below r²SCAN's, and its conduction-band bottom 0.24 eV above r²SCAN's, whose gap is 2.57 eV with the supercell's settings. Unless it is said below, a deep level stays put while those edges move, so its depth changes by that edge's shift.", "At a charge of −4, it has 6 O at 2.05 Å, where Mo had 6 O at 1.91 Å. At a charge of −3, with one unpaired electron and 82% of the atoms' spin on six O, it has 6 O at 2.03 Å, where Mo had 6 O at 1.91 Å. At a charge of −2, with two unpaired electrons and 82% of the atoms' spin on six O, it has 6 O at 2.00 to 2.03 Å, where Mo had 6 O at 1.91 Å. At a charge of −1, with one unpaired electron and 81% of the atoms' spin on three O, it has 6 O at 1.92 to 2.03 Å, where Mo had 6 O at 1.91 Å, and one O atom has moved 1.0 Å off its site, and two O have formed a bond of 1.51 Å. At a charge of +1, with three unpaired electrons and 78% of the atoms' spin on six O, it has 6 O at 1.91 to 2.06 Å, where Mo had 6 O at 1.91 Å, and one O atom has moved 1.0 Å off its site, and two O have formed a bond of 1.45 Å.", "At a charge of −2 the defect can capture an electron from the conduction-band bottom, which frees 1.80 eV. The atoms then move, by 2.2 amu^½ Å in mass-weighted distance, and give 0.56 eV to phonons, so the emission peaks at 1.24 eV. Of that relaxation, 0.36 eV is the correction for the cell's size, mostly for the ions' polarisation beyond it. The motion and its forces are only those within the cell. By the forces that set off that motion, the phonons' mean energy is 49 meV, and so the Huang–Rhys factor is 11. That makes the band 0.39 eV wide at half its height in the cold, and 0.45 eV at 300 K. The two states' parabolas cross 0.69 eV up, which is the classical barrier to capture without light. Any error in HSE06's gap passes into these energies. Stiff modes rule the phonons' mean energy, so the Huang–Rhys factor is a lower bound. The electron is taken from its band's edge, though by this method it first traps itself in this crystal, by 0.33 eV, which would lower the zero-phonon line by as much. In our tests in GaN, this method's emission peaks were 0.15 to 0.9 eV too low.", "At a charge of +1, but for the move of the valence-band top to HSE06's, holes are bound hardly more deeply than in the perfect crystal, if at all, and may lie on the host. So that charge isn't counted. Whether a charge more positive than −1 is stable isn't known, since that turns on an energy that this method can't give.", "These numbers aren't settled, and are only for information. With the Fermi level at the valence-band top, the formation energy came out at 7.88 eV at a charge of +4, 7.17 eV at +2, 4.09 eV at +1 and 5.32 eV at 0. Counted from the valence-band top, the runs put the level (+1/−1) at 1.19 eV.", "O₂ is taken as no richer than at 1000 K and 1 bar, and all else is at 0 K. With the Fermi level less than 0.55 eV below the conduction-band bottom its energy is below zero, so it would form until it had pushed the Fermi level back.", "The size correction reaches 2.6 eV, so the energy at a charge of −3 and −4 is less sure. The charge −2 is stable by only 0.07 eV, which is within this method's error, so it may not be stable at all. Each charge's spin was chosen at a k-point that splits degenerate levels, and in PBEsol unless another came close there, so a higher one may be the true one. Only the nearest neighbours are listed, so longer bonds may be left out. In such a compound of Mo, HSE06's gap may be too wide as well as too narrow, and the levels' depths err with it. The edges' error also passes into the formation energies of charged states, and of those with a shallow or localised carrier."]}, "run_times": {"this_property": ["Our DFT code, r²SCAN single point (10 atoms, 4×4×4 k-mesh): 7 s on 4 vCPUs (AMD EPYC).", "Our DFT code, HSE06 single point with band energies (10 atoms, 4×4×4 k-mesh, bands at 3 k-points): 27 s on 16 vCPUs (AMD EPYC).", "Our DFT code, r²SCAN single point with band energies (10 atoms, 6×6×6 k-mesh, bands at 4 k-points): 8 s on 4 vCPUs (AMD EPYC).", "Our DFT code, r²SCAN DFPT Γ-point phonons, permittivity and Born charges with their ground state (10 atoms, 5×5×5 k-mesh, further k-points of its own for the field's response): 13 s on 16 vCPUs (AMD EPYC).", "pydefect, finite-size charge corrections, 52 runs: 1 to 4 s each on 4 vCPUs, summing to 2.0 min.", "Its runs, timed or not, include those on the perfect crystal, and any on an element, but not those behind its hull of competing phases."]}}